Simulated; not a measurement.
{"formula": "TlCrGeSe3", "space_group": "P2_1/m", "property": "magnetocrystalline anisotropy and orbital moments", "method": {"name": "r²SCAN with spin–orbit coupling, in the projected form, by second variation", "program": "dft", "known_error": "On insulators with first-row d³ or high-spin d⁵ ions in our tests, it missed the measured anisotropy by up to 0.35 meV per magnetic atom. On eight of those in the DFT code, second variation missed by up to 0.13 meV, which was half of that crystal's measured value, and gave the wrong sign for one with a tiny anisotropy. r²SCAN has no unique form for spins that can tilt. On 60 random magnets with small cells, in the DFT code but with older PAW data and coarser k-meshes, the spin–orbit part in its multicollinear form, which we trust less, differed from the projected form's by a median of 21%, and had the other sign for 6. In the projected form, second variation came within 10% of self-consistent runs for 56 of the 58 of those that had both."}, "notes": ["The anisotropy is for 0 K, and includes the dipolar energy. We haven't tested the orbital moments against measurements.", "An element's sites are numbered as they come in the structure.", "The remaining notes are on the crystal's structure and ground state.", "r²SCAN+rVV10 can choose the wrong magnetic order, or give one to a crystal that really has none."], "caution": "Some of these results are doubtful; see the notes after them.", "values": {"anisotropy_constant_MJ_per_m3": 0.025, "anisotropy_energy_meV_per_magnetic_atom": 0.023, "easy_axis": "b", "hard_axis": "[1 0 −0.23]", "direction_is_clear_of_the_known_error": false, "spin_magnetisation_T": 0.24, "orbital_moments_μB": {"spins along b": {"Cr": -0.002, "Se1": 0.002, "Se2": 0.005}, "spins along [0.68 0 1]": {"Cr": -0.003, "Se1": 0.003, "Se2": 0.005}}}, "structure": {"cell": {"a": 8.213, "b": 3.749, "c": 10.143, "beta": 108.67}, "sites": [["Tl", "2e", 0.2237, 0.25, 0.2626], ["Cr", "2e", 0.631, 0.25, 0.1547], ["Ge", "2e", 0.1325, 0.25, 0.5539], ["Se", "2e", 0.1424, 0.25, 0.7984], ["Se", "2e", 0.5924, 0.25, 0.8996], ["Se", "2e", 0.6469, 0.25, 0.4141]], "relaxed_in": "r²SCAN+rVV10", "starting_structure": "a calculated one from the Open Quantum Materials Database"}, "ground_state": {"method": "r²SCAN+rVV10", "program": "dft", "energy_above_hull_meV_per_atom": 13, "magnetic_order": "ferromagnetic"}, "notes_on_the_results": {"notes": ["Spin–orbit coupling is added to the collinear state by second variation. In r²SCAN the spin moments within atomic spheres are Cr 2.90, Se1 −0.05, Se2 −0.10 μB. Without spin–orbit coupling, and on a rough k-mesh, the gap is about 0.3 eV.", "The easiest direction comes out as b. Spins along [0.68 0 1] cost 0.0227 meV per magnetic atom more, and along [1 0 −0.23], the hardest, 0.1200. The barrier between the first two is K = 0.0246 MJ/m³, to within about 0.0077 from the k-points and their smearing. K is less than semilocal functionals usually miss by in an insulator, so which direction is easier isn't settled.", "In meV per magnetic atom, the energy along [0.68 0 1] less that along b is made of +0.0064 from spin–orbit coupling in second variation and +0.0163 from the dipolar fields between the atoms (without a sample's shape). Half the change in each element's spin–orbit energy is Tl −0.0101, Cr −0.0099, Ge −0.0022, Se +0.0239. That splits what two elements cause together equally between them, and would add up to the first part if second order were exact. Here the shares add up to +0.0018, which is far from it, so they are at best a rough guide to which element causes the anisotropy.", "Orbital moments are means over a site's atoms, projected on orthogonalised (Löwdin) atomic orbitals, in second variation, and positive where parallel to the atom's spin.", "The anisotropy field 2|K|/M would be 0.262 T and the hardness 0.74, but no field, magnetic hardness or energy product is given as a value, since K's sign isn't settled.", "The elements' parts nearly cancel, so second variation may be far off a self-consistent result.", "The dipolar part is summed over the spin density of the run without spin–orbit coupling. It leaves out each atom's field on itself, taking an atom to be all the points that lie nearest to it. With touching spheres as the atoms, it would be +0.0160 meV per magnetic atom, in place of +0.0163.", "In its projected form, r²SCAN sees the spin density only along the direction that is being tested, so a tilt of the spins away from that direction has no exchange field.", "The finest k-mesh has 384 points, with a smearing of 0.05 eV. The directions are compared by their free energies at that smearing. The PAW data and the cutoff, of 528 eV, are the defaults of the DFT code.", "The remaining notes are on the crystal's structure and ground state.", "Calculated moments can open a gap as narrow as this crystal's in one that is really a metal, as r²SCAN's do in TaSe₂, though a real gap may also be wider."]}, "run_times": {"this_property": ["r²SCAN single point (12 atoms, 48 k-points, spin-polarised): 29 s on 4 vCPUs (Intel Xeon).", "NumPy and SciPy, dipolar sum over the spin density: 12 s on 4 vCPUs (Intel Xeon).", "r²SCAN single point with force-theorem magnetic anisotropy, continued from the converged state, 2 runs (12 atoms, 48 k-points, spin-polarised): 64 s and 3.2 min (384-point k-mesh for the non-self-consistent bands) on 4 vCPUs (Intel Xeon).", "Together these used 20 vCPU-minutes."]}}